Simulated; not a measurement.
{"formula": "Ba4Mg(CN2)4F2", "space_group": "P2_1/c", "property": "effective masses", "method": {"name": "r²SCAN without spin–orbit coupling or phonons, as the bare bands' conductivity masses, averaged over each edge's carriers at 300 K", "program": "The DFT code and BoltzTraP2 26.3.1", "known_error": "In our tests against HSE06 with spin–orbit coupling, r²SCAN's mean masses were 8% off for the electrons of 12 semiconductors and 13% off for the holes of nine, which were mostly too light."}, "notes": ["A carrier's mass is the harmonic mean over directions.", "The distance to the next band is the least at one k-point, among the states within 0.1 eV of the edge.", "Coordinates of k are in the reciprocal axes of the conventional cell.", "The remaining notes are on the crystal's structure and ground state.", "The gap in r²SCAN is typically 20 to 30% too narrow, by our tests."], "values": {"electron_mass_mₑ": 2.0, "electron_masses_by_direction_mₑ": {"at 12° from the normal to the ab plane": 1.3, "along b": 1.9, "at 12° from a": 4.2}, "electron_density_of_states_mass_mₑ": 2.8, "effective_density_of_conduction_states_at_300_K_per_cm3": 1.2e+20, "conduction_bottom_at": "near k = (0.23, 0, −0.12)", "distance_to_the_next_conduction_band_eV": 0.01, "hole_mass_mₑ": 2.3, "hole_masses_by_direction_mₑ": {"at 3° from [10−1]": 1.6, "at 3° from [101]": 2.8, "along b": 3.1}, "hole_density_of_states_mass_mₑ": 2.3, "effective_density_of_valence_states_at_300_K_per_cm3": 8.6e+19, "valence_top_at": "Γ", "distance_to_the_next_valence_band_eV": 0.03}, "structure": {"cell": {"a": 8.393, "b": 8.571, "c": 8.431, "beta": 109.19}, "sites": [["Ba", "4e", 0.2571, 0.1731, 0.7578], ["Ba", "4e", 0.2884, 0.6673, 0.9124], ["Mg", "2a", 0, 0, 0], ["C", "4e", 0.0068, 0.6439, 0.1446], ["C", "4e", 0.4242, 0.0552, 0.1597], ["N", "4e", 0.0014, 0.0427, 0.2555], ["N", "4e", 0.0136, 0.7481, 0.0473], ["N", "4e", 0.2821, 0.0024, 0.0897], ["N", "4e", 0.4362, 0.6122, 0.2674], ["F", "4e", 0.3707, 0.1298, 0.4981]], "relaxed_in": "r²SCAN", "starting_structure": "a calculated one from the Materials Project"}, "ground_state": {"method": "r²SCAN", "program": "dft", "energy_above_hull_meV_per_atom": 0, "magnetic_order": "none"}, "run_times": {"this_property": ["r²SCAN single point with band energies, 6 runs (38 atoms, 3×3×3 k-mesh): from 8 s (bands at 1 k-point) to 2.1 min (bands at 320 k-points) on 16 vCPUs, summing to 5.0 min.", "BoltzTraP2, band interpolation and Boltzmann transport (38 atoms, 10 bands, 473 irreducible k-points): 4 s on 4 vCPUs (AMD EPYC).", "Together these used 79 vCPU-minutes."]}}